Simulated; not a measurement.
{"property": "binding of a point defect to a dislocation", "host": "ZnTe", "host_structure": "zinc-blende", "dislocation": "30° Shockley partial", "burgers_vector": "1/6⟨112⟩, 2.50 Å long", "line": "⟨110⟩", "glide_plane": "{111}", "core": "Zn core", "form": "glide set, unreconstructed", "defect": "Se in place of Te", "series": ["Substitutes for Te, and its vacancy, at the 30° Shockley partial (Zn core) in ZnTe, by defect", "Se in place of Te at the dislocations of ZnTe, by dislocation"], "definition": "The defect's energy in the perfect crystal less that at its best place found at the core, each over the same cell without it, so that a positive value means attraction. The defect is defined by the atoms added and removed, and may take any shape. The main value has the Fermi level at the middle of each method's own gap, and on each side the charge that HSE06 makes stable there, among those found. The cores' own bands keep their filling.", "cell": "A periodic cell of 576 atoms, 17.3 Å long along the line, has two straight dislocations of opposite sign, joined by a ribbon of intrinsic stacking fault. Each lies 21 Å from the nearest other, and the cell was strained to cancel its mean stress, except along the line. The two cores are chemically unlike, and can carry opposite charges, which shifts each one's electrostatic potential. One dislocation takes the defect.", "method": "Plane-wave PAW DFT in our DFT code, at 0 K, with no vibrations or spin–orbit coupling. Every run has a cutoff of 330 eV (the middle of its fade, and below the program's default for many elements), with our DFT code's larger frozen core for Te, and Gaussian smearing of 0.01 eV. r²SCAN relaxed the structures, at its own lattice. The values in HSE06 and a dielectric-dependent r²SCAN hybrid (12.7% exact exchange, which is 1/ε∞ in r²SCAN) are single points on those. Each supercell's energy follows our DFT code's search for lower electronic states, magnetic ones included. The reference is a perfect supercell of 576 atoms with the same length along the line. Forces are under 0.02 eV/Å, at the k-point (¼, ¼, ¼). Charged cells have Kumagai and Oba's correction, with r²SCAN's static permittivity (a mean of 10.5), and the two cells are aligned by the potential at the atoms farthest from the cores. A charge counts only where our own test finds its carriers bound to the defect, and not spread through the cell or along a core. A carrier that only a hybrid's own relaxation would trap is missed.", "search": "At the core the learned potential PET-MAD made 57 relaxations, from unlike sites and from random leaps. At each charge of the main search another learned potential relaxed 35 starts. DFT relaxed 17 structures: the lowest of those and some sites picked for their strain or bonding, and at other charges its own lowest and some with a bond opened. The perfect crystal was searched likewise, with 3 in DFT.", "known_errors": "This kind of calculation missed its small check against measurements. In Si, r²SCAN binds neutral O 44% and neutral B 90% more strongly than measured, and neutral Au 53% more weakly, though measurements average over sites. A weaker check of sites, mostly against images of nitride alloys, passed with 9 of 10: in eight cases in GaN, AlN and diamond (four from one experiment) r²SCAN puts the solute on the observed side of the core, as its size alone would, and in GaN it picks the dislocation that gathers more Al, but not the one that gathers more Mg. Binding energies in other hosts, and the charge levels, are unchecked. In 15 repeats, a cell with 1.8 times the atoms changed r²SCAN's binding by 0.025 eV (3%) on average, and by up to 0.08 eV (20%) for a charged dopant in GaAs. In 5, a longer line changed it by 0.016 eV (1%) on average. In 29 random cases, two searches from different seeds, one twice as wide and neither with exchanges of atoms, gave main values within 0.05 eV in 25. For a vacancy and an interstitial in SiC they differed by 0.6 and 0.7 eV (19 and 66%). In 6 cases the energy at some charge differed by over 0.1 eV, so the other charges and the levels are less sure. On 67 bindings in 14 semiconductors, r²SCAN in VASP differed by 0.024 eV (2%) on average, and at most by 0.18 eV (43%), for Cu in InP. That leaves out five in which VASP ended in another spin state, and those in which it gave no value. In 58 tests of r²SCAN, PBEsol and RPBE on small cells, these settings gave forces within 0.5% of those at 600 eV with the default cores.", "charge": {"at_the_core": 0, "in_the_perfect_crystal": 0}, "binding_energy_eV": {"r²SCAN": 0.12, "HSE06": 0.12, "dielectric-dependent r²SCAN hybrid": 0.12}, "agreement": "All find attraction. They span 0.00 eV, or 0% of their mean size.", "by_charge": {"+2": {"r²SCAN at the core": "leaves holes in a band", "r²SCAN in the perfect crystal": "leaves holes in a band"}, "0": {"r²SCAN at the core": "4 Zn at 2.40–2.53 Å, 0.0 μB", "r²SCAN in the perfect crystal": "4 Zn at 2.50–2.51 Å, 0.0 μB", "binding_eV": {"r²SCAN": 0.12, "HSE06": 0.12}}, "−1": {"r²SCAN at the core": "4 Zn at 2.40–2.54 Å, 1.0 μB, but not stable while the clean core is neutral, so the core itself may hold these carriers", "r²SCAN in the perfect crystal": "not calculated"}, "−2": {"r²SCAN at the core": "4 Zn at 2.43–2.54 Å, 0.0 μB, but not stable while the clean core is neutral, so the core itself may hold these carriers", "r²SCAN in the perfect crystal": "leaves electrons in a band"}}, "charge_levels": {"about": "Transitions between the charges that count, in eV above the perfect crystal's valence edge, so with no shallow, hydrogen-like ones. HSE06 has only the charges that r²SCAN makes stable, or nearly so, in or near its gap, at the core or in the crystal. The core's are given only within the window in which the clean core stays neutral, as judged by the clean array's bands and by opening or forming a bond to trap two carriers, with like trials of one.", "r²SCAN": {"crystal's_gap": 1.8, "in_the_perfect_crystal": "none found", "window": [0.44, 1.04], "at_the_core": "none found", "binding_eV_with_the_Fermi_level_at_the_window's_ends": [0.12, 0.14]}, "HSE06": {"crystal's_gap": 2.24, "in_the_perfect_crystal": "none found", "window": [0.5, 1.39], "at_the_core": "none found", "binding_eV_with_the_Fermi_level_at_the_window's_ends": [0.12, 0.13]}}, "by_place": {"about": "r²SCAN's binding at each unlike place that it relaxed, with the charge 0 there and in the perfect crystal.", "columns": ["x from the core's middle (Å)", "y", "the clean site's volume (% over the crystal's)", "nearest atoms", "binding (eV)"], "rows": [[0.0, 2.7, -1.9, "4 Zn at 2.40–2.53 Å", 0.12], [-3.7, 2.6, -0.7, "4 Zn at 2.46–2.53 Å", 0.04], [3.7, 2.6, 0.2, "4 Zn at 2.47–2.52 Å", 0.02], [-10.0, 9.6, 0.0, "4 Zn at 2.50–2.51 Å", 0.0, "between the dislocations"], [-0.6, -4.5, 3.9, "4 Zn at 2.47–2.57 Å", -0.12]]}, "structures_in_r²SCAN": {"about": "Of the main states. Atoms are given in Å from the guest, with z along the line, and at the core y normal to {111}. The crystal's nearest neighbours are 2.65 Å apart. A Löwdin charge depends on its basis, and suits only a comparison of the two places.", "clean_core": {"period_ang": 4.32, "in_8.65_ang_of_line": {"rings_of_3_4_5_or_7_atoms": {}, "atoms_without_their_four_usual_neighbours": {"Zn bonded to 3 Te": 2}}, "shortest_and_longest_bonds_ang": {"Zn–Te": [2.56, 2.72]}, "least_and_greatest_bond_angle_deg": [93, 125]}, "at_the_core": {"ang_from_the_core's_middle": 2.7, "side": "the extra half-plane's (compressed)", "clean_site's_Voronoi_volume_percent_over_the_crystal's": -1.9, "clean_site's_neighbours": {"Zn": 4}, "electron's_potential_energy_at_the_clean_site_over_the_far_atoms'_eV": -0.4, "nearest_atoms": "4 Zn at 2.40–2.53 Å", "ang_off_its_site": 0.02, "host_atoms_that_moved_over_0.3_bonds": 0, "Lowdin_charge_e": -1.04, "moment_added_to_the_cell_muB": 0.0, "atoms": ["Se 0.00 0.00 0.00", "Zn -0.01 -2.40 -0.05", "Zn -1.22 0.80 -2.02", "Zn 2.38 0.76 -0.25", "Zn -1.23 0.79 2.07", "Te 3.62 -0.18 1.86", "Te -3.65 -0.18 -1.90", "Te 2.47 3.38 -0.18", "Te -1.24 3.40 2.14", "Te -1.24 3.41 -2.14", "Te 0.00 -0.02 -4.27", "Te 0.00 -0.02 4.29", "Te -2.16 -3.69 0.54", "Te 2.13 -3.70 -0.64", "Te -3.65 -0.17 2.39", "Te 3.63 -0.17 -2.42", "Zn 3.47 -2.80 1.54"]}, "in_the_perfect_crystal": {"nearest_atoms": "4 Zn at 2.50–2.51 Å", "ang_off_its_site": 0.0, "host_atoms_that_moved_over_0.3_bonds": 0, "Lowdin_charge_e": -1.04, "moment_added_to_the_cell_muB": 0.0, "relaxation_volume_from_the_cell's_pressure_ang3": -12.5, "atoms": ["Se 0.00 0.00 0.00", "Zn 0.00 -2.50 0.00", "Zn 2.36 0.83 0.00", "Zn -1.18 0.83 2.05", "Zn -1.18 0.83 -2.05", "Te -1.23 3.49 2.14", "Te -1.23 3.49 -2.14", "Te 3.71 0.00 2.14", "Te 1.23 -3.49 2.14", "Te -3.71 0.00 2.14", "Te 3.71 0.00 -2.14", "Te 2.47 3.49 0.00", "Te -3.71 0.00 -2.14", "Te 1.23 -3.49 -2.14", "Te -2.47 -3.50 0.00", "Te 0.00 0.00 4.29", "Te 0.00 0.00 -4.29"]}}, "run_times": ["r²SCAN relaxation of the host alone in the dipole's cell, with a search for lower electronic states, in our DFT code (576 atoms): 57 s on one H100.", "a search of a defect's sites and shapes, with the learned potential PET-MAD, 2 runs (576 atoms): 210 to 247 s each on 16 vCPUs (AMD EPYC 9755).", "r²SCAN relaxation of the defect in the dipole's cell, with a search for lower electronic states, in our DFT code, 17 runs (576 atoms): 60 to 431 s each on one H100.", "relaxations with a learned potential, and not DFT, 7 runs (576 atoms): 2 to 10 s each on one shared H100.", "r²SCAN relaxation of the host after the guest has left, in the dipole's cell, with a search for lower electronic states, in our DFT code, 4 runs (576 atoms): 71 to 81 s each on one H100.", "HSE06 single point of the defect in the dipole's cell, with a search for lower electronic states, in our DFT code, 2 runs (576 atoms): 153 to 159 s each on one H100.", "HSE06 single point of the host alone in the dipole's cell, with a search for lower electronic states, in our DFT code (576 atoms): 124 s on one H100.", "r²SCAN relaxation of carriers that the clean core traps, in the dipole's cell, with a search for lower electronic states, in our DFT code, 6 runs (576 atoms): 71 to 359 s each on one H100.", "HSE06 single point of carriers that the clean core traps, in the dipole's cell, with a search for lower electronic states, in our DFT code, 3 runs (576 atoms): 129 to 148 s each on one H100.", "dielectric-dependent r²SCAN hybrid single point of the defect in the dipole's cell, with a search for lower electronic states, in our DFT code (576 atoms): 213 s on one H100.", "dielectric-dependent r²SCAN hybrid single point of the host alone in the dipole's cell, with a search for lower electronic states, in our DFT code (576 atoms): 190 s on one H100.", "r²SCAN relaxation of the host alone in the perfect supercell, with a search for lower electronic states, in our DFT code (576 atoms): 49 s on one H100.", "r²SCAN relaxation of the defect in the perfect supercell, with a search for lower electronic states, in our DFT code, 3 runs (576 atoms): 62 to 77 s each on one H100.", "HSE06 single point of the defect in the perfect supercell, with a search for lower electronic states, in our DFT code (576 atoms): 147 s on one H100.", "HSE06 single point of the host alone in the perfect supercell, with a search for lower electronic states, in our DFT code (576 atoms): 127 s on one H100.", "dielectric-dependent r²SCAN hybrid single point of the defect in the perfect supercell, with a search for lower electronic states, in our DFT code (576 atoms): 213 s on one H100.", "dielectric-dependent r²SCAN hybrid single point of the host alone in the perfect supercell, with a search for lower electronic states, in our DFT code (576 atoms): 191 s on one H100."]}